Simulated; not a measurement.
{"formula": "Hg4TeS3", "space_group": "Pmn2_1", "property": "Seebeck coefficient against doping and temperature", "of": {"carriers": "electrons"}, "method": {"name": "Boltzmann equation at a constant relaxation time, on HSE06's bands with spin–orbit coupling, as our own script fitted them to its levels and r²SCAN's", "program": "The DFT code and BoltzTraP2 26.3.1", "known_error": "In our tests on five undoped semimetals at 300 K, it had the wrong sign in two, and missed the measured coefficients by 8 to 79 μV/K, while it gave another, Fe₂VAl, a false gap of about 1 eV. In later tests with the DFT code on ScAs and WSi₂, whose bands overlap by over 1 eV, it had the right signs, and missed their small coefficients by up to 7 μV/K. In our tests on 16 doped crystals with gaps under 1 eV in r²SCAN, it missed 66 measured coefficients by 20 μV/K in the median, and nine in ten by under 70."}, "notes": ["BoltzTraP2 interpolated the bands from 125 k-points that symmetry leaves distinct, and misses further points near the edges by about 6 meV.", "The undoped values hang on the gap, and the coefficient above all on the assumption that electrons and holes have the same relaxation time. At 300 K they hold only for a perfect crystal, since a real one's defects can outnumber so few carriers.", "Each mass is that of one parabolic band with as many electrons and the same conductivity or Seebeck coefficient. Those are of the electrons alone, and count the undoped crystal's own among them.", "The values without an axis are for grains of all orientations side by side.", "While one sign of carrier conducts, the coefficient depends on how the relaxation time changes with energy, and not on its length. The second set of values has scattering in proportion to the density of states, which in doped crystals missed measurements by more, nearly always falling short, and sometimes had the wrong sign.", "Doping only moves the Fermi level in the static crystal's bands, which is crude at 10²¹ per cm³. Phonon drag and polarons are left out, and whether the crystal can be so doped or so heated isn't calculated."], "caution": "Some of these results are doubtful; see the notes after them.", "values": {"seebeck_coefficient_microvolt_per_K": null}, "structure": {"cell": {"a": 8.534, "b": 7.395, "c": 7.014}, "sites": [["Hg", "2a", 0, 0.1493, 0], ["Hg", "2a", 0, 0.8071, 0.4663], ["Hg", "4b", 0.2368, 0.656, 0.9555], ["Te", "2a", 0, 0.1641, 0.5985], ["S", "2a", 0, 0.8191, 0.0993], ["S", "4b", 0.2459, 0.3345, 0.0929]], "relaxed_in": "r²SCAN+rVV10", "starting_structure": "a calculated one from the Alexandria database"}, "ground_state": {"method": "r²SCAN+rVV10", "program": "dft", "energy_above_hull_meV_per_atom": 46, "magnetic_order": "none"}, "notes_on_the_results": {"notes": ["The fit to HSE06's levels misses by more than our check allows. So the figures are only a guide, and aren't counted as this crystal's values.", "The bands are r²SCAN's, corrected by a fit to HSE06's own levels at 59 k-points. Near the edges the fit misses a point that is left out of it by about 39 meV, on average.", "The bands have a gap of 0.24 eV, against a gap of 0.01 eV in r²SCAN with spin–orbit coupling. HSE06 was made self-consistent on a thin k-mesh, which can widen a narrow gap by about 0.05 eV.", "Within 0.3 eV of their bottom, the conduction bands have minima at Γ (one valley). Near the valence band's top the fit misses one of HSE06's own levels by 103 meV.", "If the real crystal has a gap, even HSE06 may leave it too narrow or closed, since the structure was relaxed without one, which can move the bonds that set it.", "The undoped crystal's own electrons and holes change the coefficient by 10 μV/K or more up to 10¹⁸ per cm³ at 600 K and up to 10¹⁸ at 900 K, and the second set's often at heavier doping and lower temperature too. Those values hang on the gap, and on giving electrons and holes the same relaxation time.", "A null Seebeck coefficient at one doping is where the Fermi level would lie over 0.5 eV beyond the gap, which wasn't calculated.", "The highest power factor is sought among the dopings of 10¹⁷ to 10²¹ per cm³ that give the coefficient the carriers' own sign, and leave the Fermi level within 0.5 eV of the gap. At 900 K its coefficient is under 100 μV/K in size, so the carriers' own conduction of heat would leave a poor thermoelectric.", "The remaining notes are on the crystal's structure and ground state.", "The ground state's bands, in r²SCAN+rVV10, touch or overlap only slightly, and that functional can close a real gap."]}, "run_times": {"this_property": ["r²SCAN single point (16 atoms, 24 k-points): 18 s on 4 vCPUs (AMD EPYC).", "r²SCAN single point (16 atoms, 200 k-points): 20 s on 16 vCPUs (AMD EPYC).", "r²SCAN single point with band energies, 3 runs (16 atoms, 120 k-points): from 17 s (bands at 7 k-points) to 42 s (bands at 126 k-points) on 16 vCPUs (AMD EPYC), summing to 78 s.", "r²SCAN+SOC single point with band energies, 6 runs (16 atoms, 120 k-points): from 48 s (bands at 5 k-points) to 2.2 min (bands at 67 k-points) on 16 vCPUs (AMD EPYC), summing to 7.8 min.", "Gaussian-process model of a hybrid's correction to the bands, 5 runs: 1 to 3 s each on 4 vCPUs (AMD EPYC), summing to 8 s.", "HSE06+SOC single point with band energies, 8 runs (16 atoms, 8 k-points, light settings): from 1.9 min (bands at 6 k-points) to 2.7 min (bands at 9 k-points) on 32 vCPUs (AMD EPYC), summing to 18 min.", "BoltzTraP2, band interpolation and Boltzmann transport (16 atoms, 14 bands, 125 irreducible k-points): 7 s on 4 vCPUs (AMD EPYC).", "BoltzTraP2, band interpolation and search for valleys (16 atoms, 14 bands, 125 irreducible k-points): 5 s on 4 vCPUs (AMD EPYC).", "Together these used 12 vCPU-hours."]}}